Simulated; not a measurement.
{"formula": "Sr2PdPtIn4", "space_group": "Amm2", "property": "optical response and colour of a metal", "method": {"name": "r²SCAN", "program": "dft", "known_error": "In our tests on 21 metals, its reflectance near 633 nm missed the measured one by 4 percentage points in the median, but by 19 to 28 in copper, TiN and AuAl₂, and in an earlier test by 38 in VN."}, "notes": ["The spectrum is that of independent particles, without local fields or spin–orbit coupling. The free electrons' damping isn't calculated, but taken as 0.1 eV. The transitions between bands are smeared by 0.1 eV, and their lifetimes, which would smooth peaks and dips, are left out.", "A reflectance is a flat surface's at normal incidence, and the colour is that of its mirror reflection in daylight. They and ε are means over polarisations. The film is free-standing and has that mean ε, and the sunlight is AM1.5G. The sphere is far smaller than the wavelength, and a value for a range is a mean over photon energy. The dip is the lowest clear local minimum from 390 to 750 nm, and its place is only rough.", "The lowest plasmon is taken as the first energy at which ε₁ rises through zero with an ε₂ under 2, or under 5 if that zero is sharp. The strongest peak of energy loss can lie far higher. Over 8 eV ε₁ often grazes zero, so the plasmon can be many eV wide, and another zero could have counted. Its energy hasn't been tested against measurement."], "structure": {"cell": {"a": 7.938, "b": 4.508, "c": 11.015}, "sites": [["Sr", "2a", 0, 0, 0], ["Sr", "2b", 0.5, 0, 0.1197], ["Pd", "2a", 0, 0, 0.2791], ["Pt", "2b", 0.5, 0, 0.839], ["In", "4c", 0.1959, 0, 0.7123], ["In", "4c", 0.3046, 0, 0.4057]], "relaxed_in": "r²SCAN", "starting_structure": "a calculated one from the Open Quantum Materials Database"}, "values": {"unscreened_plasma_energy_of_free_electrons_eV": 4.24, "least_unscreened_plasma_energy_over_polarisations_eV": 3.56, "polarisation_of_plasmon_and_onset": "along a", "lowest_plasmon_eV": 11.06, "interband_onset_eV": null, "reflectance_percent": {"450 nm": 53, "550 nm": 51, "633 nm": 52, "650 nm": 53}, "permittivity_at_633_nm": {"ε1": -1.4, "ε2": 15}, "dip_in_reflectance": {"wavelength_nm": 600, "reflectance_percent": 50}, "interband_ε2": {"0.5 eV": 44, "0.75 eV": 32, "1 eV": 30, "1.25 eV": 28, "1.5 eV": 18, "2 eV": 15, "3 eV": 11, "5 eV": 4.0}, "plasmonic_quality_−ε1/ε2_at_633_nm": 0.1, "colour_CIELAB": {"L*": 77, "a*": 0, "b*": -2, "C*": 2}, "sunlight_absorbed_by_an_opaque_piece_percent": 40, "daylight_through_a_10_nm_film_percent": 28, "width_of_hyperbolic_range_eV": 0.0, "absorption_of_a_small_sphere_in_water_um2_per_um3": {"400 to 700 nm": 19, "700 to 1350 nm": 6.1}, "mean_interband_ε2_from_800_to_2500_nm": 29}, "ground_state": {"method": "r²SCAN", "program": "dft", "energy_above_hull_meV_per_atom": 2, "magnetic_order": "none"}, "notes_on_the_results": {"notes": ["The free electrons' plasma energy is 4.24 eV (4.8 along a, 4.3 along b and 3.6 along c). The plasmon is given for light polarised along a, where the crystal conducts best. That polarisation's ε₁ first rises through zero at 2.36 eV, but with an ε₂ of 12 that is too damped to count as a plasmon. The lowest zero that is sharp, or has little loss, is the plasmon at 11.06 eV.", "For light polarised along a, the ε₂ of the transitions between bands is already over 1 at 0.3 eV, the lowest energy that is looked at, so no onset is given. A clear window, in which it stays under 1 just above the plasmon, is looked for only where the plasmon lies under 5 eV.", "At 633 nm, by axis, ε is −3.7 + 12i along a, −2.3 + 13i along b and 1.8 + 20i along c. Depending on the polarisation, it reflects 52% along a, 50% along b and 52% along c, a contrast of 2 points.", "The absorption of a small sphere of it in water has no strong, clear peak between 0.5 and 5 eV, but rises to 106 μm² per μm³ by 5 eV. The sphere's plasmon needs ε₁ near −3.5 and a small ε₂.", "From 1.75 eV to 2.21 eV, ε₁ is negative for one polarisation and positive for another, and that is the widest of several such stretches. But to count as hyperbolic it has to be larger in size than ε₂ in both, and no such range is 0.05 eV wide. Within that stretch it comes nearest at 1.88 eV, where ε is −5.2 + 12i along a, −3.9 + 14i along b and 2.1 + 19i along c."]}, "run_times": {"this_property": ["r²SCAN single point with independent-particle optics (8 atoms, 288 k-points, 144-point k-mesh for the optics, 131 bands, k·p interpolation between the k-points): 3.1 min on 4 vCPUs (AMD EPYC)."]}}